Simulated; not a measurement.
{"material": "amorphous Ta₀.₇Ga₀.₃O₂.₂ on Si", "family": "amorphous insulators on silicon, germanium and other cubic channels", "design": {"channel": "Si", "host": "Ta", "guest": "Ga", "share": 0.3, "nitrogen": 0}, "what": "one periodic stack of amorphous Ta₀.₇Ga₀.₃O₂.₂ and Si(001), with two interfaces", "formula": "Ga11Ta25O95Si88", "method": "A stack is periodic, with two abrupt interfaces on Si(001), and has no native oxide, interlayer, hydrogen or fixed charge. The insulator has just enough extra anions to take the electrons of the faces' cut bonds. The insulator was melted and quenched between the faces by the learned potential PET-MAD, with every mass set to 25 u, under restraints that keep the channel whole, its back bonds free of anions, the anions apart and the film unpolarised. Then r²SCAN relaxed it for up to about eight steps at one k-point, with the channel's inner planes held, and lined up the two sides by the potentials at their atoms. The insulator's edges are medians over 6 cells of the glass alone, which PET-MAD quenched and r²SCAN relaxed. They are from PBE0 with 1/ε∞ of exact exchange, in one snapshot of PET-MAD's zero-point and 300 K vibrations. The channel's edges are HSE06's at r²SCAN's lattice, with the valence edge raised as spin–orbit coupling raises r²SCAN's. The code is our DFT code, but for the channel's lattice and spin–orbit shift and the glass's ε∞, which are VASP's.", "check_against_measurements": {"summary": "This method failed its check, against internal photoemission from one group on 12 channels and photoemission from seven groups on silicon. Between channels, a change in the insulator's conduction edge over the channel's valence edge was 0.68 eV off (root mean square), where 0.5 was allowed and predicting no change gives 0.70. A change of insulator was 0.69 eV off for electrons, against 0.64, and 0.87 for holes, against 0.92. Without silica, both were about twice as far off as predicting no change. Against internal photoemission, the conduction edges of insulators other than silica lay 0.5 eV too low on silicon, on average, and 0.5 eV too high on germanium. Barriers for holes were 0.7 eV too high on average, and Al₂O₃'s and HfO₂'s on silicon 0.9 to 2.3 eV too high. Nine of the alloy channels weren't compared, SiGe among them. The channel's gap, which the barrier for electrons subtracts, is unchecked, as are the density, the permittivity and the bonds.", "properties": {}}, "caveats": ["The potential feels no long-range field, and it sets where the ions near the interface end up, and so the interface's dipole. Melting eight pairs again in r²SCAN moved their mean barriers by up to 0.7 eV, and the standard errors leave that out.", "A stack has a gap if r²SCAN gives it over 0.3 eV at its one k-point. The others are averaged in, and the mean is unsound if they are the majority.", "By our own rule, a cell is partly crystallised if its cations' strongest Bragg peak is over half a perfect crystal's. Glassy ones have 0.15 to 0.4 of it, and some lie between.", "The hybrid's gaps of these glasses can miss those of real films by about 2 eV either way. Silica's is 9.9 eV against a measured 8.9 (Afanas'ev and Stesmans, 2000)."], "against_photoemission": "This very pair wasn't compared. In the check's Ta₂O₅ on Si, the barrier for holes is 0.53 eV above one group's measured value. This design may miss by another amount.", "this_stack": {"electron_barrier_ev": 0.952, "hole_barrier_ev": 3.984, "r2scan_gap_at_one_k_point_ev": 0.973}, "mean_of_all_stacks": {"electron_barrier_ev": 0.828, "hole_barrier_ev": 4.109, "percent_with_a_gap": 90.0}, "partly_crystallised": false, "strongest_bragg_peak_of_the_cations": 0.405, "mean_atom_of_the_channel_faces": {"bonds_to_insulator_anions": 2.0, "bonds_to_insulator_cations": 0.0, "bonds_along_the_face": 0.0, "share_with_under_four_bonds": 0.0}, "largest_force_left_ev_angstrom": 0.061, "quench_ps": 14.7, "structure_from_learned_potential": {"lattice_angstrom": [[10.88, 0.0, 0.0], [0.0, 10.88, 0.0], [0.0, 0.0, 31.929]], "sites_fractional": [["Si", 0.9723, 0.9917, 0.4262], ["Si", 0.2759, 0.2787, 0.4286], ["Si", 0.0238, 0.5264, 0.4333], ["Si", 0.24, 0.724, 0.4252], ["Si", 0.5325, 0.0302, 0.4278], ["Si", 0.7334, 0.2353, 0.4179], ["Si", 0.4791, 0.4829, 0.4191], ["Si", 0.7726, 0.7805, 0.4299], ["Si", 0.1223, 0.3779, 0.3879], ["Si", 0.3775, 0.1282, 0.3867], ["Si", 0.125, 0.877, 0.388], ["Si", 0.3682, 0.6206, 0.3787], ["Si", 0.6192, 0.3727, 0.3786], ["Si", 0.8714, 0.1206, 0.379], ["Si", 0.6265, 0.8771, 0.3857], ["Si", 0.8767, 0.6281, 0.3889], ["Si", 0.0021, 0.252, 0.342], ["Si", 0.2502, 0.0005, 0.3437], ["Si", 0.0009, 0.7513, 0.3432], ["Si", 0.2424, 0.4943, 0.3397], ["Si", 0.4953, 0.2458, 0.3391], ["Si", 0.7461, 0.9955, 0.3391], ["Si", 0.5007, 0.7514, 0.3418], ["Si", 0.7531, 0.504, 0.3425], ["Si", 0.125, 0.125, 0.2981], ["Si", 0.375, 0.375, 0.2981], ["Si", 0.125, 0.625, 0.2981], ["Si", 0.375, 0.875, 0.2981], ["Si", 0.625, 0.125, 0.2981], ["Si", 0.875, 0.375, 0.2981], ["Si", 0.625, 0.625, 0.2981], ["Si", 0.875, 0.875, 0.2981], ["Si", 0.0, 0.0, 0.2556], ["Si", 0.25, 0.25, 0.2556], ["Si", 0.0, 0.5, 0.2556], ["Si", 0.25, 0.75, 0.2556], ["Si", 0.5, 0.0, 0.2556], ["Si", 0.75, 0.25, 0.2556], ["Si", 0.5, 0.5, 0.2556], ["Si", 0.75, 0.75, 0.2556], ["Si", 0.125, 0.375, 0.213], ["Si", 0.375, 0.125, 0.213], ["Si", 0.125, 0.875, 0.213], ["Si", 0.375, 0.625, 0.213], ["Si", 0.625, 0.375, 0.213], ["Si", 0.875, 0.125, 0.213], ["Si", 0.625, 0.875, 0.213], ["Si", 0.875, 0.625, 0.213], ["Si", 0.0, 0.25, 0.1704], ["Si", 0.25, 0.0, 0.1704], ["Si", 0.0, 0.75, 0.1704], ["Si", 0.25, 0.5, 0.1704], ["Si", 0.5, 0.25, 0.1704], ["Si", 0.75, 0.0, 0.1704], ["Si", 0.5, 0.75, 0.1704], ["Si", 0.75, 0.5, 0.1704], ["Si", 0.125, 0.125, 0.1278], ["Si", 0.375, 0.375, 0.1278], ["Si", 0.125, 0.625, 0.1278], ["Si", 0.375, 0.875, 0.1278], ["Si", 0.625, 0.125, 0.1278], ["Si", 0.875, 0.375, 0.1278], ["Si", 0.625, 0.625, 0.1278], ["Si", 0.875, 0.875, 0.1278], ["Si", 0.003, 0.9997, 0.0837], ["Si", 0.2457, 0.2487, 0.083], ["Si", 0.0046, 0.498, 0.0842], ["Si", 0.2479, 0.7496, 0.0851], ["Si", 0.5007, 0.0009, 0.0833], ["Si", 0.7498, 0.2462, 0.0839], ["Si", 0.5034, 0.4991, 0.0863], ["Si", 0.7496, 0.749, 0.0849], ["Si", 0.123, 0.3733, 0.0376], ["Si", 0.3667, 0.119, 0.0398], ["Si", 0.1273, 0.8727, 0.0402], ["Si", 0.379, 0.6246, 0.0455], ["Si", 0.623, 0.3748, 0.0424], ["Si", 0.8755, 0.1204, 0.0401], ["Si", 0.6269, 0.8716, 0.0407], ["Si", 0.8792, 0.6258, 0.0432], ["Si", 0.9678, 0.2694, 0.9957], ["Si", 0.2702, 0.9673, 0.9938], ["Si", 0.985, 0.7636, 0.9982], ["Si", 0.2802, 0.4855, 0.0013], ["Si", 0.4721, 0.2711, 0.0021], ["Si", 0.7774, 0.9676, 0.9978], ["Si", 0.4804, 0.7617, 0.0001], ["Si", 0.7685, 0.4864, 0.0022], ["O", 0.9769, 0.4854, 0.4808], ["O", 0.4492, 0.9537, 0.7545], ["O", 0.645, 0.1807, 0.8764], ["Ta", 0.928, 0.8488, 0.553], ["O", 0.0315, 0.262, 0.7765], ["Ta", 0.5922, 0.092, 0.9222], ["O", 0.3576, 0.6259, 0.7193], ["O", 0.1161, 0.6331, 0.6773], ["O", 0.8259, 0.4388, 0.7747], ["O", 0.5805, 0.7129, 0.5541], ["Ta", 0.9969, 0.426, 0.7675], ["O", 0.2574, 0.294, 0.8135], ["O", 0.5542, 0.7979, 0.7136], ["O", 0.004, 0.9095, 0.8955], ["O", 0.4939, 0.6805, 0.8782], ["O", 0.3486, 0.8131, 0.55], ["O", 0.0068, 0.0788, 0.4667], ["O", 0.2395, 0.7793, 0.8894], ["O", 0.9927, 0.3226, 0.6317], ["Ta", 0.1381, 0.1015, 0.5066], ["O", 0.8791, 0.8634, 0.9842], ["O", 0.2098, 0.0308, 0.8508], ["Ta", 0.1163, 0.9835, 0.7204], ["Ta", 0.5807, 0.8432, 0.7735], ["O", 0.7503, 0.2502, 0.7052], ["O", 0.772, 0.1806, 0.7852], ["O", 0.8418, 0.3657, 0.8704], ["O", 0.3371, 0.1631, 0.6314], ["Ga", 0.4822, 0.5679, 0.754], ["Ta", 0.6968, 0.3388, 0.7531], ["O", 0.3397, 0.2543, 0.7323], ["O", 0.8214, 0.1473, 0.5971], ["O", 0.2015, 0.9529, 0.4775], ["O", 0.5476, 0.0927, 0.572], ["O", 0.7302, 0.7341, 0.7644], ["Ta", 0.9114, 0.788, 0.8711], ["O", 0.0435, 0.706, 0.9553], ["O", 0.2185, 0.2219, 0.4722], ["O", 0.3803, 0.5817, 0.5984], ["O", 0.1845, 0.8222, 0.7378], ["O", 0.0205, 0.6637, 0.8705], ["Ga", 0.1742, 0.9424, 0.8988], ["O", 0.3333, 0.7659, 0.4635], ["O", 0.2189, 0.3691, 0.6647], ["O", 0.534, 0.6937, 0.9589], ["O", 0.7574, 0.7227, 0.8923], ["O", 0.4838, 0.9826, 0.9071], ["Ta", 0.6155, 0.6217, 0.505], ["Ta", 0.1987, 0.6508, 0.7364], ["O", 0.0047, 0.6387, 0.7603], ["O", 0.0803, 0.2472, 0.869], ["O", 0.5991, 0.3408, 0.8083], ["O", 0.8172, 0.3202, 0.448], ["O", 0.7184, 0.9754, 0.74], ["Ta", 0.7114, 0.0972, 0.5569], ["O", 0.958, 0.0663, 0.8235], ["O", 0.5569, 0.209, 0.7455], ["O", 0.0508, 0.9526, 0.5417], ["Ta", 0.2665, 0.1996, 0.6834], ["O", 0.2635, 0.5475, 0.8703], ["O", 0.9618, 0.6914, 0.5291], ["Ta", 0.4511, 0.9163, 0.6882], ["Ga", 0.6831, 0.3391, 0.8618], ["O", 0.3035, 0.0636, 0.5364], ["Ga", 0.4469, 0.74, 0.5901], ["O", 0.3804, 0.3141, 0.5632], ["O", 0.3777, 0.8637, 0.9865], ["O", 0.0531, 0.4632, 0.9196], ["O", 0.377, 0.3783, 0.9866], ["Ta", 0.2327, 0.4695, 0.8167], ["O", 0.7272, 0.5504, 0.9588], ["O", 0.9175, 0.3858, 0.5493], ["O", 0.7266, 0.5031, 0.5179], ["Ta", 0.8907, 0.7654, 0.7507], ["O", 0.8652, 0.3784, 0.9901], ["Ga", 0.9521, 0.248, 0.5847], ["Ta", 0.1045, 0.1567, 0.8227], ["O", 0.2952, 0.0128, 0.6953], ["O", 0.7805, 0.9411, 0.5415], ["O", 0.432, 0.1362, 0.8173], ["O", 0.8936, 0.8313, 0.8152], ["O", 0.9403, 0.7986, 0.6068], ["O", 0.2567, 0.6544, 0.7992], ["O", 0.0608, 0.4683, 0.822], ["Ta", 0.3476, 0.4768, 0.5548], ["O", 0.2122, 0.0047, 0.9494], ["O", 0.176, 0.4759, 0.7538], ["O", 0.1873, 0.5035, 0.5313], ["O", 0.6066, 0.4689, 0.8897], ["O", 0.5244, 0.2084, 0.9596], ["O", 0.3805, 0.3839, 0.4407], ["Ta", 0.0205, 0.5308, 0.5425], ["O", 0.4015, 0.8711, 0.8272], ["O", 0.1347, 0.6272, 0.4427], ["O", 0.2512, 0.5655, 0.9593], ["O", 0.0433, 0.5426, 0.6008], ["Ga", 0.0105, 0.7633, 0.6583], ["O", 0.7146, 0.7398, 0.4755], ["Ta", 0.1366, 0.6038, 0.9163], ["O", 0.9891, 0.222, 0.9489], ["Ga", 0.9658, 0.3217, 0.9031], ["O", 0.4585, 0.5289, 0.5171], ["O", 0.4001, 0.4572, 0.7901], ["O", 0.0722, 0.1955, 0.5498], ["Ga", 0.3881, 0.1501, 0.5779], ["O", 0.5053, 0.694, 0.7917], ["O", 0.1057, 0.149, 0.6961], ["Ta", 0.4372, 0.273, 0.785], ["Ta", 0.6294, 0.6198, 0.9146], ["O", 0.8769, 0.884, 0.4434], ["O", 0.7222, 0.0157, 0.9534], ["O", 0.8809, 0.7457, 0.6933], ["Ga", 0.8156, 0.3674, 0.5012], ["O", 0.598, 0.4669, 0.7323], ["O", 0.4877, 0.9753, 0.4739], ["O", 0.9546, 0.9426, 0.748], ["O", 0.194, 0.0535, 0.7731], ["Ga", 0.6583, 0.1099, 0.7112], ["Ta", 0.3561, 0.7217, 0.8488], ["Ta", 0.3485, 0.9038, 0.5015], ["O", 0.0773, 0.9109, 0.6693], ["O", 0.6728, 0.9393, 0.816], ["Ga", 0.3344, 0.0059, 0.8029], ["O", 0.5579, 0.0388, 0.6724], ["Ta", 0.8125, 0.0218, 0.792], ["Ta", 0.0722, 0.4518, 0.6571], ["O", 0.5612, 0.5684, 0.4499], ["O", 0.9822, 0.4362, 0.7058], ["O", 0.4307, 0.8314, 0.6375], ["O", 0.7351, 0.2208, 0.5199], ["O", 0.6373, 0.1341, 0.4393]]}, "structure_after_r2scan": {"lattice_angstrom": [[10.88, 0.0, 0.0], [0.0, 10.88, 0.0], [0.0, 0.0, 31.929]], "sites_fractional": [["Si", 0.9735, 0.9918, 0.4247], ["Si", 0.2788, 0.2859, 0.4281], ["Si", 0.0249, 0.5257, 0.432], ["Si", 0.2362, 0.7248, 0.4253], ["Si", 0.5382, 0.0322, 0.4269], ["Si", 0.734, 0.2373, 0.4173], ["Si", 0.4825, 0.485, 0.4187], ["Si", 0.7762, 0.7824, 0.4292], ["Si", 0.1242, 0.3794, 0.3872], ["Si", 0.3778, 0.1292, 0.3881], ["Si", 0.126, 0.8783, 0.3879], ["Si", 0.3696, 0.6241, 0.3798], ["Si", 0.6196, 0.3737, 0.3782], ["Si", 0.8724, 0.1226, 0.3788], ["Si", 0.6292, 0.8781, 0.3853], ["Si", 0.8767, 0.6279, 0.389], ["Si", 0.0033, 0.2528, 0.3414], ["Si", 0.2515, 0.0015, 0.3436], ["Si", 0.0016, 0.7515, 0.343], ["Si", 0.2451, 0.4972, 0.3396], ["Si", 0.4951, 0.2457, 0.3393], ["Si", 0.7478, 0.9969, 0.3387], ["Si", 0.5016, 0.7525, 0.3415], ["Si", 0.7535, 0.5042, 0.3419], ["Si", 0.125, 0.125, 0.2981], ["Si", 0.375, 0.375, 0.2981], ["Si", 0.125, 0.625, 0.2981], ["Si", 0.375, 0.875, 0.2981], ["Si", 0.625, 0.125, 0.2981], ["Si", 0.875, 0.375, 0.2981], ["Si", 0.625, 0.625, 0.2981], ["Si", 0.875, 0.875, 0.2981], ["Si", 0.0, 0.0, 0.2556], ["Si", 0.25, 0.25, 0.2556], ["Si", 0.0, 0.5, 0.2556], ["Si", 0.25, 0.75, 0.2556], ["Si", 0.5, 0.0, 0.2556], ["Si", 0.75, 0.25, 0.2556], ["Si", 0.5, 0.5, 0.2556], ["Si", 0.75, 0.75, 0.2556], ["Si", 0.125, 0.375, 0.213], ["Si", 0.375, 0.125, 0.213], ["Si", 0.125, 0.875, 0.213], ["Si", 0.375, 0.625, 0.213], ["Si", 0.625, 0.375, 0.213], ["Si", 0.875, 0.125, 0.213], ["Si", 0.625, 0.875, 0.213], ["Si", 0.875, 0.625, 0.213], ["Si", 0.0, 0.25, 0.1704], ["Si", 0.25, 0.0, 0.1704], ["Si", 0.0, 0.75, 0.1704], ["Si", 0.25, 0.5, 0.1704], ["Si", 0.5, 0.25, 0.1704], ["Si", 0.75, 0.0, 0.1704], ["Si", 0.5, 0.75, 0.1704], ["Si", 0.75, 0.5, 0.1704], ["Si", 0.125, 0.125, 0.1278], ["Si", 0.375, 0.375, 0.1278], ["Si", 0.125, 0.625, 0.1278], ["Si", 0.375, 0.875, 0.1278], ["Si", 0.625, 0.125, 0.1278], ["Si", 0.875, 0.375, 0.1278], ["Si", 0.625, 0.625, 0.1278], ["Si", 0.875, 0.875, 0.1278], ["Si", 0.0018, 0.0011, 0.0843], ["Si", 0.2454, 0.2492, 0.0837], ["Si", 0.0037, 0.4983, 0.0846], ["Si", 0.2498, 0.7482, 0.0858], ["Si", 0.5011, 0.0004, 0.0841], ["Si", 0.7499, 0.2475, 0.084], ["Si", 0.504, 0.4991, 0.0865], ["Si", 0.7487, 0.7495, 0.0852], ["Si", 0.122, 0.374, 0.0383], ["Si", 0.3682, 0.1196, 0.0414], ["Si", 0.1271, 0.8723, 0.0426], ["Si", 0.3814, 0.6255, 0.0454], ["Si", 0.6242, 0.3764, 0.0421], ["Si", 0.8759, 0.123, 0.0401], ["Si", 0.6264, 0.8731, 0.0409], ["Si", 0.8768, 0.625, 0.0438], ["Si", 0.9687, 0.2717, 0.9961], ["Si", 0.2705, 0.9677, 0.9981], ["Si", 0.9827, 0.7663, 0.0015], ["Si", 0.2809, 0.484, 0.0035], ["Si", 0.4727, 0.2709, 0.0038], ["Si", 0.7768, 0.9709, 0.9992], ["Si", 0.4819, 0.7636, 0.0001], ["Si", 0.7688, 0.4876, 0.0015], ["O", 0.9812, 0.48, 0.4804], ["O", 0.4869, 0.9434, 0.7514], ["O", 0.6437, 0.1896, 0.8782], ["Ta", 0.9546, 0.8498, 0.5508], ["O", 0.0628, 0.262, 0.7738], ["Ta", 0.5923, 0.095, 0.9231], ["O", 0.3879, 0.6458, 0.7231], ["O", 0.1573, 0.6339, 0.676], ["O", 0.8554, 0.4422, 0.7717], ["O", 0.5898, 0.7103, 0.5541], ["Ta", 0.0259, 0.4224, 0.764], ["O", 0.2839, 0.2973, 0.8146], ["O", 0.6023, 0.813, 0.7038], ["O", 0.0019, 0.911, 0.8966], ["O", 0.497, 0.6901, 0.8764], ["O", 0.3591, 0.8272, 0.5493], ["O", 0.011, 0.0796, 0.465], ["O", 0.2349, 0.7828, 0.8973], ["O", 0.029, 0.3169, 0.6293], ["Ta", 0.145, 0.1074, 0.5027], ["O", 0.8792, 0.8665, 0.9862], ["O", 0.2115, 0.0415, 0.8596], ["Ta", 0.1497, 0.993, 0.7193], ["Ta", 0.6402, 0.8441, 0.7632], ["O", 0.7702, 0.2679, 0.702], ["O", 0.8009, 0.1931, 0.7821], ["O", 0.8526, 0.3613, 0.87], ["O", 0.3556, 0.1568, 0.6298], ["Ga", 0.5062, 0.5755, 0.7579], ["Ta", 0.7215, 0.3466, 0.7524], ["O", 0.3669, 0.264, 0.7307], ["O", 0.822, 0.1601, 0.6011], ["O", 0.2284, 0.9835, 0.4678], ["O", 0.5598, 0.0971, 0.5696], ["O", 0.7862, 0.7422, 0.7562], ["Ta", 0.9198, 0.7923, 0.8676], ["O", 0.0423, 0.7083, 0.9583], ["O", 0.216, 0.2416, 0.4729], ["O", 0.378, 0.5913, 0.5968], ["O", 0.1707, 0.8156, 0.741], ["O", 0.026, 0.6665, 0.8711], ["Ga", 0.1702, 0.9476, 0.9047], ["O", 0.3227, 0.7674, 0.4653], ["O", 0.2513, 0.3754, 0.6616], ["O", 0.5374, 0.7026, 0.9574], ["O", 0.7644, 0.7302, 0.8895], ["O", 0.4841, 0.9857, 0.9074], ["Ta", 0.6252, 0.6202, 0.5045], ["Ta", 0.2231, 0.6483, 0.7357], ["O", 0.0369, 0.6287, 0.7589], ["O", 0.0952, 0.2638, 0.8678], ["O", 0.6218, 0.3418, 0.8074], ["O", 0.8164, 0.324, 0.4472], ["O", 0.7517, 0.9934, 0.7338], ["Ta", 0.7261, 0.0994, 0.5581], ["O", 0.9843, 0.0766, 0.8221], ["O", 0.583, 0.2131, 0.7443], ["O", 0.0819, 0.9364, 0.5317], ["Ta", 0.2947, 0.2086, 0.6811], ["O", 0.2668, 0.5532, 0.8728], ["O", 0.9652, 0.6872, 0.5291], ["Ta", 0.4827, 0.9239, 0.684], ["Ga", 0.6927, 0.3432, 0.8631], ["O", 0.31, 0.0707, 0.5342], ["Ga", 0.454, 0.7447, 0.5872], ["O", 0.3865, 0.319, 0.5657], ["O", 0.376, 0.8641, 0.9876], ["O", 0.0503, 0.4689, 0.9216], ["O", 0.3765, 0.3769, 0.9881], ["Ta", 0.2532, 0.4736, 0.819], ["O", 0.7282, 0.556, 0.9581], ["O", 0.9275, 0.3861, 0.5505], ["O", 0.7351, 0.5011, 0.5187], ["Ta", 0.9511, 0.7747, 0.749], ["O", 0.8643, 0.379, 0.9883], ["Ga", 0.9587, 0.2476, 0.5849], ["Ta", 0.1376, 0.161, 0.8261], ["O", 0.329, 0.0206, 0.6988], ["O", 0.8074, 0.9455, 0.5467], ["O", 0.4521, 0.1343, 0.8132], ["O", 0.9368, 0.8358, 0.8108], ["O", 0.9906, 0.8098, 0.6044], ["O", 0.279, 0.6533, 0.8013], ["O", 0.0826, 0.4696, 0.8193], ["Ta", 0.3537, 0.4801, 0.5541], ["O", 0.2065, 0.0101, 0.9549], ["O", 0.2085, 0.4769, 0.7532], ["O", 0.1945, 0.5035, 0.5295], ["O", 0.6178, 0.481, 0.8865], ["O", 0.525, 0.209, 0.961], ["O", 0.3841, 0.3886, 0.4415], ["Ta", 0.0285, 0.5289, 0.5406], ["O", 0.3745, 0.8722, 0.8275], ["O", 0.1322, 0.6281, 0.4438], ["O", 0.2522, 0.564, 0.961], ["O", 0.0588, 0.5448, 0.6], ["Ga", 0.0622, 0.7704, 0.6545], ["O", 0.7212, 0.7402, 0.4752], ["Ta", 0.1351, 0.6092, 0.9203], ["O", 0.9963, 0.2232, 0.9494], ["Ga", 0.976, 0.323, 0.9038], ["O", 0.4669, 0.5301, 0.5174], ["O", 0.424, 0.4621, 0.7924], ["O", 0.0664, 0.1784, 0.5491], ["Ga", 0.3999, 0.1523, 0.5748], ["O", 0.5591, 0.7105, 0.7866], ["O", 0.1361, 0.1565, 0.6951], ["Ta", 0.4617, 0.2772, 0.7837], ["Ta", 0.6364, 0.63, 0.9133], ["O", 0.8792, 0.8861, 0.4439], ["O", 0.722, 0.0189, 0.9544], ["O", 0.9374, 0.7606, 0.6916], ["Ga", 0.827, 0.3691, 0.5004], ["O", 0.6174, 0.4736, 0.7341], ["O", 0.5003, 0.9697, 0.4732], ["O", 0.9845, 0.9673, 0.7443], ["O", 0.2226, 0.0495, 0.7743], ["Ga", 0.6838, 0.1244, 0.7063], ["Ta", 0.3473, 0.7302, 0.8548], ["Ta", 0.3553, 0.9108, 0.4986], ["O", 0.1327, 0.9154, 0.6676], ["O", 0.7159, 0.9408, 0.8093], ["Ga", 0.3765, 0.9991, 0.792], ["O", 0.5809, 0.0531, 0.6681], ["Ta", 0.8499, 0.0358, 0.7864], ["Ta", 0.1003, 0.4529, 0.6529], ["O", 0.5681, 0.5662, 0.4502], ["O", 0.0135, 0.4393, 0.7022], ["O", 0.4488, 0.8387, 0.6349], ["O", 0.7593, 0.2179, 0.5206], ["O", 0.6396, 0.1374, 0.4403]]}, "definitions": "The barrier for holes is the channel's valence edge less the insulator's, and that for electrons is the insulator's conduction edge less the channel's. By our own rule, the glass's valence edge passes over one filled level for every 20 anions, which in oxides usually puts it 0.2 to 0.7 eV under the highest, and with nitrogen can put it further. Its conduction edge passes over up to as many empty levels that are spread over fewer than ten atoms.", "run_times": ["r²SCAN and HSE06 on the channel's crystal in our DFT code (8 atoms): 26 s on 16 vCPUs (Intel Xeon).", "melt, quench and vibrations of the glass with PET-MAD, 6 runs (96 atoms): 1,334 to 1,470 s each on 4 vCPUs (AMD EPYC).", "r²SCAN relaxation of the glass in our DFT code, 6 runs (96 atoms): 262 to 1,346 s each on 16 vCPUs (Intel Xeon).", "levels of the glass in our DFT code, once with HSE06 and twice with dielectric-dependent PBE0, 6 runs (96 atoms): 199 to 404 s each on 16 vCPUs (AMD EPYC).", "melt and quench of the insulator on the channel with PET-MAD, 10 runs (219 atoms): 536 to 1,409 s each on 16 vCPUs (AMD EPYC, Intel Xeon).", "r²SCAN relaxation of the stack in our DFT code, 10 runs (219 atoms): 137 to 430 s each on 16 vCPUs (AMD EPYC, Intel Xeon)."]}